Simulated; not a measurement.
{"formula": "Ac2SiBr2", "space_group": "P-3m1", "property": "effective masses", "method": {"name": "r²SCAN+rVV10 without spin–orbit coupling or phonons, as the bare bands' conductivity masses, averaged over each edge's carriers at 300 K", "program": "The DFT code and BoltzTraP2 26.3.1", "known_error": "In our tests against HSE06 with spin–orbit coupling, r²SCAN's mean masses were 8% off for the electrons of 12 semiconductors and 13% off for the holes of nine, which were mostly too light."}, "notes": ["A carrier's mass is the harmonic mean over directions.", "The distance to the next band is the least at one k-point, among the states within 0.1 eV of the edge.", "Spin–orbit coupling on its heavy atoms can change the masses markedly."], "caution": "Some of these results are doubtful; see the notes after them.", "structure": {"cell": {"a": 4.62, "c": 9.758}, "sites": [["Ac", "2d", "1/3", "2/3", 0.1782], ["Si", "1a", 0, 0, 0], ["Br", "2d", "1/3", "2/3", 0.6403]], "relaxed_in": "r²SCAN+rVV10", "starting_structure": "a calculated one from the Alexandria database"}, "values": {"electron_mass_mₑ": 0.38, "electron_masses_by_direction_mₑ": {"in the ab plane": 0.31, "along c": 0.79}, "electron_density_of_states_mass_mₑ": 1.1, "effective_density_of_conduction_states_at_300_K_per_cm3": 2.7e+19, "conduction_bottom_at": "M", "distance_to_the_next_conduction_band_eV": 2.3, "hole_mass_mₑ": 1.1, "hole_masses_by_direction_mₑ": {"in the ab plane": 0.75, "along c": 44}, "hole_density_of_states_mass_mₑ": 7.1, "effective_density_of_valence_states_at_300_K_per_cm3": 4.8e+20, "valence_top_at": "L", "distance_to_the_next_valence_band_eV": 0.0}, "ground_state": {"method": "r²SCAN+rVV10", "program": "dft", "energy_above_hull_meV_per_atom": 0, "magnetic_order": "none"}, "notes_on_the_results": {"notes": ["HSE06 puts the valence top at Γ, so the holes' masses may differ from these.", "The remaining notes are on the crystal's structure and ground state.", "The crystal's relaxation began in space group C2/m with 5 atoms in the primitive cell, and ended within 0.03 Å of the higher symmetry of space group P-3m1.", "At its size, the gap in r²SCAN+rVV10 is typically 20 to 40% too narrow, by our tests, and can be under half the real one."]}, "run_times": {"this_property": ["r²SCAN+rVV10 single point with band energies (5 atoms, 120 k-points, bands at 82 k-points): 19 s on 4 vCPUs (AMD EPYC).", "r²SCAN+rVV10 single point with band energies, 4 runs (5 atoms, 120 k-points): from 10 s (bands at 262 k-points) to 14 s (bands at 320 k-points) on 16 vCPUs (AMD EPYC), summing to 49 s.", "BoltzTraP2, band interpolation and Boltzmann transport (5 atoms, 3 bands, 605 irreducible k-points): 7 s on 4 vCPUs (AMD EPYC).", "Together these used 15 vCPU-minutes."]}}